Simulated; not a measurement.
{"formula": "RbTl2Ni2F7", "space_group": "I4/mmm", "property": "effective masses", "method": {"name": "r²SCAN+U without spin–orbit coupling or phonons, as the bare bands' conductivity masses, averaged over each edge's carriers at 300 K", "program": "The DFT code and BoltzTraP2 26.3.1", "known_error": "We have no test on magnets, whose masses depend strongly on the functional and the U."}, "notes": ["A carrier's mass is the harmonic mean over directions.", "The distance to the next band is the least at one k-point, among the states within 0.1 eV of the edge.", "The masses are averaged over magnetic domains.", "Spin–orbit coupling on its heavy atoms can change the masses markedly.", "The moments are held in their order, which a real crystal may have lost at 300 K. Another order, even of nearly the same energy, can halve or double a heavy mass.", "Values are capped at 50 mₑ. A heavier mass is only rough, and the interpolation's noise can make it far too light.", "These masses can depend strongly on the U, and with the same U two codes differed by a quarter in one of our tests. Real carriers in such a crystal may hop as small polarons, which are left out.", "The remaining notes are on the crystal's structure and ground state.", "In our tests on five chlorides and bromides, the gap in r²SCAN with a U was up to 1.5 eV too narrow. We have tested no fluoride, whose gap may be several eV too narrow.", "With spin–orbit coupling a gap in r²SCAN+U is usually too narrow, so it needn't be nearer the real one than the gap without.", "r²SCAN+U can choose the wrong magnetic order, or give one to a crystal that really has none."], "values": {"electron_mass_mₑ": 1.1, "electron_masses_by_direction_mₑ": {"in the ab plane": 0.72, "along c": 26}, "electron_density_of_states_mass_mₑ": 2.9, "effective_density_of_conduction_states_at_300_K_per_cm3": 1.3e+20, "distance_to_the_next_conduction_band_of_its_spin_eV": 0.0, "hole_mass_mₑ": 2.0, "hole_masses_by_direction_mₑ": {"in the ab plane": 1.3, "along c": "over 50"}, "hole_density_of_states_mass_mₑ": 5.9, "effective_density_of_valence_states_at_300_K_per_cm3": 3.6e+20, "distance_to_the_next_valence_band_of_its_spin_eV": 0.0}, "structure": {"cell": {"a": 4.058, "c": 22.233}, "sites": [["Rb", "2a", 0, 0, 0], ["Tl", "4e", 0, 0, 0.1857], ["Ni", "4e", 0, 0, 0.4081], ["F", "2b", 0, 0, 0.5], ["F", "4e", 0, 0, 0.3193], ["F", "8g", 0, 0.5, 0.0924]], "relaxed_in": "r²SCAN+U (U = 2.4 eV on Ni)", "starting_structure": "a calculated one from the Alexandria database"}, "ground_state": {"method": "r²SCAN+U", "program": "dft", "energy_above_hull_meV_per_atom": 0, "magnetic_order": "antiferromagnetic"}, "notes_on_the_results": {"notes": ["Holes: 1.34 mₑ in the ab plane and over 170 along c, with a harmonic mean of 2.00. Their density-of-states mass, with all bands and valleys, is 5.93 mₑ. At the edge's own wavevector, the next band of its spin lies 0.04 eV lower. Among the states within 0.1 eV of the edge, that vertical distance falls to zero.", "The magnetic cell is twice as large as the crystal's primitive cell. That folds the bands, so the next band can be the same one, brought from another wavevector."]}, "run_times": {"this_property": ["r²SCAN+U single point with band energies, 7 runs (24 atoms, 100 k-points, spin-polarised): from 17 s (bands at 37 k-points) to 2.0 min (bands at 320 k-points) on 16 vCPUs, summing to 8.1 min.", "BoltzTraP2, band interpolation and Boltzmann transport (24 atoms, 16 bands, 691 irreducible k-points): 12 s on 4 vCPUs (AMD EPYC).", "Together these used 2.2 vCPU-hours."]}}